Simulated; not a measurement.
{"material": "amorphous Si₅₁Al₃₉Zr₁₀ oxynitride with 39% N", "nominal_atomic_percent": {"Al": 15.54, "N": 23.46, "O": 36.7, "Si": 20.32, "Zr": 3.98}, "how_its_cells_were_made": "The learned potential PET-MAD-S 1.6 cooled 6 melts of about 100 atoms (starting temperature 3900 to 4200 K) at 86 to 92 K/ps, with its pressure corrected to DFT's, to 45% of their starting temperature, and then to 300 K in a few ps. VASP, in r²SCAN+rVV10 without spin, then relaxed each glass's atoms and volume at 0 K. Springs kept the hot anions from pairing. So fast a quench leaves more disorder than a real glass has, and the composition may really crystallise or unmix.", "cells": 6, "density": {"method": "The volume that VASP's r²SCAN+rVV10 gave after the learned potential's quench.", "known_error": "It was 4% from the measured density (root mean square) in 45 oxide glasses and dense films.", "g_per_cm3": 3.22}, "thermal_conductivity": {"method": "Calculated by the harmonic theory of Allen and Feldman, in r²SCAN+rVV10 without spin, by our plane-wave PAW DFT code. That relaxed each cell's atoms again at its volume, to 0.003 eV/Å, and found its force constants by perturbation theory, at 500 eV and Γ. They were interpolated to 4×4×4 wavevectors, with the long-ranged forces of the Born charges. A mode's diffusivity sums its couplings to the others by the heat flux, and we gave that sum's delta function a Gaussian's standard deviation of 1.5 to 1.6 meV, which is four spacings of the lower half of the modes. The modes have Bose–Einstein statistics, and the structure is frozen at every temperature. Anharmonicity, the long free paths of sound waves, any electrons' heat and a film's interfaces are left out.", "known_error": "It usually reads low, and it failed its check on films. For about 55 bulk oxide glasses at room temperature, it gave a median 0.8 of the measured value, and 0.65 to 1.1 for eight in ten. About a quarter of those were measured as diffusivities, which we multiplied by our own heat capacities. For 19 oxide and nitride films the median was 0.8 too, but that range was 0.5 to 1.6, and it predicted the changes between one laboratory's films no better than assuming none. In–Zn and In–Ga–Zn oxides read 0.45 to 0.75, and no oxide of Hf or Zr could be checked. Other temperatures are nearly unchecked, and the cold values can be much lower still, as Si₃N₄'s was at 100 K.", "numerical_tests": "In tests on three to fourteen oxide cells each, other k-points, a higher cutoff or HSE06 moved the value at 300 K by under 2%. Twice the atoms moved Al₂O₃'s by 2%, and SiO₂'s by −1 ± 8%. VASP's force constants, with our own sum, agreed within 3% in two cells.", "cautions": ["Some of these results are doubtful; see the notes after them."], "at_300_k_w_per_m_k": 1.11, "its_standard_error_over_the_cells": 0.02, "by_cell_at_300_k_w_per_m_k": {"1": 1.08, "2": 1.09, "3": 1.11, "4": 1.09, "5": 1.18, "6": 1.1}, "thermal_diffusivity_at_300_k_mm2_per_s": 0.51, "by_temperature_w_per_m_k": {"100 K": 0.455, "150 K": 0.694, "200 K": 0.874, "250 K": 1.01, "300 K": 1.11, "400 K": 1.24, "500 K": 1.32, "600 K": 1.37}, "notes_on_the_results": {"cautions": ["In cell 6, halving or doubling the Gaussian changes the value at 100 K by 10%."]}}, "minimum_thermal_conductivity": {"method": "Cahill and Pohl's formula, for comparison, with the speeds of sound from Voigt's averages of VASP's r²SCAN+rVV10 elastic constants. For those a learned potential proposed how the ions follow a strain.", "known_error": "For about 75 oxides and nitrides, the value at 300 K was a median 1.0 times the measured one, and 0.7 to 1.6 for eight in ten. Such cells' Young's moduli average about a fifth under the measured ones, so the speeds are probably a tenth low.", "longitudinal_and_transverse_speeds_km_per_s": [7.65, 4.31], "at_300_k_w_per_m_k": 1.4, "at_high_temperature_w_per_m_k": 1.8}, "thermodynamics": {"method": "Our harmonic sums over the same r²SCAN+rVV10 modes of our DFT code, at constant volume.", "known_error": "They weren't checked against measurements. They leave out anharmonicity, expansion, the glass transition and the configurational entropy.", "heat_capacity_j_per_g_k": {"100 K": 0.201, "150 K": 0.347, "200 K": 0.476, "250 K": 0.585, "300 K": 0.674, "400 K": 0.803, "500 K": 0.886, "600 K": 0.94}, "vibrational_entropy_at_300_k_j_per_k_and_mole_of_atoms": 12.9, "zero_point_energy_mev_per_atom": 98.1}, "vibrations": {"method": "Our sums over the same harmonic r²SCAN+rVV10 modes and Allen–Feldman diffusivities of our DFT code, with the cells pooled. A participation ratio is 1 where all atoms share a mode's energy equally.", "known_error": "They weren't checked against measurements. In four cells of various glasses, VASP's wavenumbers agreed within about 5 cm⁻¹ (root mean square). So small a cell describes the lowest band poorly, and overstates a localised mode's participation ratio.", "columns": ["per cent of the modes", "their mean diffusivity in mm²/s", "per cent of the conductivity at 300 K", "their mean participation ratio at Γ", "per cent of the infrared intensity at Γ, by the Born charges of every cell"], "by_wavenumber_per_cm": {"0 to 100": [2.6, 1.294, 10.5, 0.25, 0.3], "100 to 200": [10.8, 0.694, 23.0, 0.37, 1.5], "200 to 300": [13.6, 0.58, 22.4, 0.46, 3.4], "300 to 400": [13.6, 0.513, 17.7, 0.47, 5.7], "400 to 500": [11.5, 0.42, 10.7, 0.45, 8.7], "500 to 600": [10.2, 0.347, 6.6, 0.39, 9.8], "600 to 700": [8.8, 0.283, 3.8, 0.32, 12.1], "700 to 800": [8.0, 0.239, 2.3, 0.26, 16.3], "800 to 900": [6.7, 0.219, 1.4, 0.2, 13.2], "900 to 1000": [5.9, 0.193, 0.8, 0.15, 12.4], "1000 to 1100": [5.6, 0.218, 0.7, 0.13, 11.1], "1100 to 1200": [2.3, 0.202, 0.2, 0.07, 4.7], "1200 to 1300": [0.3, 0.094, 0.0, 0.02, 0.7], "1300 to 1400": [0.1, 0.017, 0.0, 0.02, 0.1]}}, "dielectric_response": {"method": "Perturbation theory in r²SCAN+rVV10 by our DFT code, on a shifted 2×2×2 mesh, with the ions' part from the harmonic modes at Γ. One soft mode can dominate that part in a cell, so these are medians over every cell.", "known_error": "These weren't themselves checked against measurements. In 356 oxide cells both constants were a median 2% above those of a method in VASP, whose static constant erred by about 25% against measured oxides. That one was 1.6 to 1.8 times too high for five of nine films with much La or Zr, and only 0.4 to 0.6 of the four highest measured constants, those of Nb₂O₅, SrTa₂O₆, LaLuO₃ and a bismuth borate.", "electronic_dielectric_constant": 3.43, "static_dielectric_constant": 8.96, "mean_born_charges_e": {"Al": 2.82, "N": -2.33, "O": -1.97, "Si": 3.24, "Zr": 4.4}}, "run_times": ["r²SCAN+rVV10 relaxation, perturbation theory with a field and Allen–Feldman sums in our DFT code, 6 runs (98 to 103 atoms): 320 to 410 s each on 16 vCPUs (AMD EPYC)."]}